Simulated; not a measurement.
{"series": "Core levels of the products of the adsorption of the compounds MCl4 on Si(100)-(2×1), with one OH and one H on each dimer, and every OH on the same side of the row", "what_changes": "the central atom M", "about": "These values are gathered from the members' own records, and the series may have further members that aren't given here. A pair of members is compared in the methods that have both. The methods disagree on it if two put it in opposite orders, each by more than any stated margin, and it's otherwise too close to tell if one is within that margin. Signs are counted likewise. A percentage is null where the mean size is within the margin. Agreement between methods doesn't show that they're right.", "quantities": [{"quantity": "shift of the named atom's line from the free molecule's, in eV", "methods_and_checks": ["Plane-wave PAW DFT in VASP 6.6.1, as the difference of total energies with and without a core hole, corrected on a surface for the hole's periodic images. Each functional takes the same structure, which r²SCAN+rVV10 in our DFT code relaxed, mostly from a learned potential's proposal. Each element's binding energies are tied to one measured line, so the functionals' agreement on their size shows little, and it's their changes between members that test them. The runs have a frozen core, and on our test molecules r²SCAN's 2p shifts of Al, Si, P and S were on average 6 to 7% larger than all-electron PySCF's, by up to 0.6 eV, and some metals' were off by as large a share or more. A small shift whose initial- and final-state parts nearly cancel can be off by a larger one. A member with unlike atoms of an element gives the sort that its note names. Unless the quantity names an element, that atom can be of another element from one member to the next, as the one that binds comes first. Outside metals each face has its own zero, its vacuum level, so a change of binding energy between faces includes that of their potentials, and spectra wouldn't show it as it stands. Members can differ in their site and coverage, and their own records have the known errors."], "members": [{"member": "GeCl4", "note": "3d5/2 of Ge in Cl3Ge, bonded to 3 Cl, and to Si of the surface; counted from free GeCl4's Ge bonded to 4 Cl; its own record has a doubt; its sort is unchecked against measurements", "r²SCAN": -3.41, "HSE06": -3.33, "PBEsol": -3.39}, {"member": "SnCl4", "note": "3d5/2 of Sn in Cl3Sn, bonded to 3 Cl, and to Si of the surface; counted from free SnCl4's Sn bonded to 4 Cl; its own record has a doubt; its sort is unchecked against measurements. Its energy was slow to settle, probably as electrons drifted into a level that the hole pulls down, so every functional's value may include some or all of that transfer.", "r²SCAN": -3.4, "HSE06": -3.34, "PBEsol": -3.41}], "agreement": {"margin": 0.1, "all methods": {"on_each_member's_sign": {"agree": 2, "disagree": 0}, "on_each_pair's_order": {"agree": 0, "disagree": 0, "too_close_to_tell": 1}}, "HSE06 against r²SCAN": {"on_each_member's_sign": {"agree": 2, "disagree": 0}, "on_each_pair's_order": {"agree": 0, "disagree": 0, "too_close_to_tell": 1}, "mean_difference": 0.07, "mean_absolute_difference_as_percent_of_the_mean_size": 2.1, "mean_absolute_difference_in_changes_between_members_as_percent_of_their_mean_size": null}, "PBEsol against r²SCAN": {"on_each_member's_sign": {"agree": 2, "disagree": 0}, "on_each_pair's_order": {"agree": 0, "disagree": 0, "too_close_to_tell": 1}, "mean_difference": 0.005, "mean_absolute_difference_as_percent_of_the_mean_size": 0.4, "mean_absolute_difference_in_changes_between_members_as_percent_of_their_mean_size": null}}}, {"quantity": "Cl 2p3/2 binding energy from the clean face's vacuum level, in eV", "methods_and_checks": ["Plane-wave PAW DFT in VASP 6.6.1, as the difference of total energies with and without a core hole, corrected on a surface for the hole's periodic images. Each functional takes the same structure, which r²SCAN+rVV10 in our DFT code relaxed, mostly from a learned potential's proposal. Each element's binding energies are tied to one measured line, so the functionals' agreement on their size shows little, and it's their changes between members that test them. The runs have a frozen core, and on our test molecules r²SCAN's 2p shifts of Al, Si, P and S were on average 6 to 7% larger than all-electron PySCF's, by up to 0.6 eV, and some metals' were off by as large a share or more. A small shift whose initial- and final-state parts nearly cancel can be off by a larger one. A member with unlike atoms of an element gives the sort that its note names. Unless the quantity names an element, that atom can be of another element from one member to the next, as the one that binds comes first. Outside metals each face has its own zero, its vacuum level, so a change of binding energy between faces includes that of their potentials, and spectra wouldn't show it as it stands. Members can differ in their site and coverage, and their own records have the known errors."], "members": [{"member": "GeCl4", "note": "2p3/2 of Cl, bonded to Si of the surface; its own record has a doubt; its sort is unchecked against measurements", "r²SCAN": 203.7, "HSE06": 203.7, "PBEsol": 203.65}, {"member": "SnCl4", "note": "2p3/2 of Cl, bonded to Si of the surface; its sort is unchecked against measurements", "r²SCAN": 203.72, "HSE06": 203.72, "PBEsol": 203.66}], "agreement": {"margin": 0.1, "all methods": {"on_each_member's_sign": {"agree": 2, "disagree": 0}, "on_each_pair's_order": {"agree": 0, "disagree": 0, "too_close_to_tell": 1}}, "HSE06 against r²SCAN": {"on_each_member's_sign": {"agree": 2, "disagree": 0}, "on_each_pair's_order": {"agree": 0, "disagree": 0, "too_close_to_tell": 1}, "mean_difference": 0.0, "mean_absolute_difference_as_percent_of_the_mean_size": 0.0, "mean_absolute_difference_in_changes_between_members_as_percent_of_their_mean_size": null}, "PBEsol against r²SCAN": {"on_each_member's_sign": {"agree": 2, "disagree": 0}, "on_each_pair's_order": {"agree": 0, "disagree": 0, "too_close_to_tell": 1}, "mean_difference": -0.055, "mean_absolute_difference_as_percent_of_the_mean_size": 0.0, "mean_absolute_difference_in_changes_between_members_as_percent_of_their_mean_size": null}}}, {"quantity": "shift from the substrate's own line, of a surface atom that the species has changed, in eV", "methods_and_checks": ["Plane-wave PAW DFT in VASP 6.6.1, as the difference of total energies with and without a core hole, corrected on a surface for the hole's periodic images. Each functional takes the same structure, which r²SCAN+rVV10 in our DFT code relaxed, mostly from a learned potential's proposal. Each element's binding energies are tied to one measured line, so the functionals' agreement on their size shows little, and it's their changes between members that test them. The runs have a frozen core, and on our test molecules r²SCAN's 2p shifts of Al, Si, P and S were on average 6 to 7% larger than all-electron PySCF's, by up to 0.6 eV, and some metals' were off by as large a share or more. A small shift whose initial- and final-state parts nearly cancel can be off by a larger one. A member with unlike atoms of an element gives the sort that its note names. Unless the quantity names an element, that atom can be of another element from one member to the next, as the one that binds comes first. Outside metals each face has its own zero, its vacuum level, so a change of binding energy between faces includes that of their potentials, and spectra wouldn't show it as it stands. Members can differ in their site and coverage, and their own records have the known errors."], "members": [{"member": "GeCl4", "note": "2p3/2 of surface Si bonded to O and 2 Si, and to Cl of the species; its own record has a doubt; its sort is unchecked against measurements", "r²SCAN": 1.73, "HSE06": 1.73, "PBEsol": 1.53}, {"member": "SnCl4", "note": "2p3/2 of surface Si bonded to O and 2 Si, and to Cl of the species; its sort is unchecked against measurements", "r²SCAN": 1.79, "HSE06": 1.78, "PBEsol": 1.58}], "agreement": {"margin": 0.1, "all methods": {"on_each_member's_sign": {"agree": 2, "disagree": 0}, "on_each_pair's_order": {"agree": 0, "disagree": 0, "too_close_to_tell": 1}}, "HSE06 against r²SCAN": {"on_each_member's_sign": {"agree": 2, "disagree": 0}, "on_each_pair's_order": {"agree": 0, "disagree": 0, "too_close_to_tell": 1}, "mean_difference": -0.005, "mean_absolute_difference_as_percent_of_the_mean_size": 0.3, "mean_absolute_difference_in_changes_between_members_as_percent_of_their_mean_size": null}, "PBEsol against r²SCAN": {"on_each_member's_sign": {"agree": 2, "disagree": 0}, "on_each_pair's_order": {"agree": 0, "disagree": 0, "too_close_to_tell": 1}, "mean_difference": -0.205, "mean_absolute_difference_as_percent_of_the_mean_size": 11.6, "mean_absolute_difference_in_changes_between_members_as_percent_of_their_mean_size": null}}}]}